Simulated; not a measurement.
{"series": "Reduction of Ni(III) with 4 × L, at a net charge of −1, to Ni(II), with no proton", "what_changes": "the ligand L", "about": "These values are gathered from the members' own records, and the series may have further members that aren't given here. A pair of members is compared in the methods that have both. The methods disagree on it if two put it in opposite orders, each by more than any stated margin, and it's otherwise too close to tell if one is within that margin. Signs are counted likewise. A percentage is null where the mean size is within the margin. Agreement between methods doesn't show that they're right.", "quantities": [{"quantity": "standard potential against the hydrogen electrode, in V, with 12 outer waters", "methods_and_checks": ["Single points in def2-TZVPD and SMD water, with any CCSD(T) in a local approximation (DLPNO) and near its basis limit, on B3LYP-D4's structures and vibrations of the lowest forms that a learned potential proposed, at 25 °C. Any CCSD(T) has ωB97M-V's outer waters. All methods share their arrangements, which scatter by about 6 kJ/mol a solute, so small differences between members may be chance. Against 76 potentials that were measured, or follow from measured constants, ωB97M-V's values with 12 outer waters were 0.20 V off on average (34% of their mean size), with a mean error of +0.12. The other methods' average misses were: PBE0-D3(BJ) 0.19, r²SCAN-D4 0.31, CCSD(T) 0.08 (on 12). Between like-charged cases that differ only in the ion or the ligand, the 104 changes were off by 35% of their measured mean size, and 96% of the 83 of 0.2 V or more had the right sign. Within one oxidation state, the 46 changes were off by 14% of their measured mean size, and 100% of the 35 of 0.2 V or more had the right sign. The check of ωB97M-V, whose marks were 0.3 V, 50% and 85%, was passed."], "members": [{"member": "chloride", "note": "[NiCl₄(H₂O)₂]⁻ + e⁻ ⇌ [NiCl₄(H₂O)₂]²⁻. Its record lists a doubt.", "ωB97M-V": 2.4, "PBE0-D3(BJ)": 2.21, "r²SCAN-D4": 1.64}, {"member": "fluoride", "note": "[NiF₄(H₂O)₂]⁻ + e⁻ ⇌ [NiF₄(H₂O)₂]²⁻. Its record lists a doubt.", "ωB97M-V": 2.33, "PBE0-D3(BJ)": 2.34, "r²SCAN-D4": 1.65}], "agreement": {"margin": 0.05, "all methods": {"on_each_member's_sign": {"agree": 2, "disagree": 0}, "on_each_pair's_order": {"agree": 0, "disagree": 1}}, "PBE0-D3(BJ) against ωB97M-V": {"on_each_member's_sign": {"agree": 2, "disagree": 0}, "on_each_pair's_order": {"agree": 0, "disagree": 1}, "mean_difference": -0.09, "mean_absolute_difference_as_percent_of_the_mean_size": 4.2, "mean_absolute_difference_in_changes_between_members_as_percent_of_their_mean_size": 285.7}, "r²SCAN-D4 against ωB97M-V": {"on_each_member's_sign": {"agree": 2, "disagree": 0}, "on_each_pair's_order": {"agree": 0, "disagree": 0, "too_close_to_tell": 1}, "mean_difference": -0.72, "mean_absolute_difference_as_percent_of_the_mean_size": 30.4, "mean_absolute_difference_in_changes_between_members_as_percent_of_their_mean_size": 114.3}}}, {"quantity": "standard potential against the hydrogen electrode, in V, with no outer waters", "methods_and_checks": ["Single points in def2-TZVPD and SMD water, with any CCSD(T) in a local approximation (DLPNO) and near its basis limit, on B3LYP-D4's structures and vibrations of the lowest forms that a learned potential proposed, at 25 °C. Each species' form was chosen by ωB97M-V, allowing for outer waters, and so needn't be its lowest without them, or in another method. Against 76 potentials that were measured, or follow from measured constants, ωB97M-V's values with no outer waters were 0.47 V off on average (83% of their mean size), with a mean error of +0.43. The other methods' average misses were: PBE0-D3(BJ) 0.36, r²SCAN-D4 0.27, LC-ωPBE-D3(BJ) 0.44, CCSD(T) 0.29 (on 12). Between like-charged cases that differ only in the ion or the ligand, the 104 changes were off by 29% of their measured mean size, and 99% of the 83 of 0.2 V or more had the right sign. Within one oxidation state, the 46 changes were off by 18% of their measured mean size, and 100% of the 35 of 0.2 V or more had the right sign. The check of ωB97M-V, whose marks were 0.3 V, 50% and 85%, was missed."], "members": [{"member": "chloride", "note": "[NiCl₄(H₂O)₂]⁻ + e⁻ ⇌ [NiCl₄(H₂O)₂]²⁻. Its record lists a doubt.", "ωB97M-V": 1.97, "PBE0-D3(BJ)": 1.58, "r²SCAN-D4": 1.05, "LC-ωPBE-D3(BJ)": 1.7}, {"member": "fluoride", "note": "[NiF₄(H₂O)₂]⁻ + e⁻ ⇌ [NiF₄(H₂O)₂]²⁻. Its record lists a doubt.", "ωB97M-V": 1.59, "PBE0-D3(BJ)": 1.35, "r²SCAN-D4": 0.7, "LC-ωPBE-D3(BJ)": 1.37}], "agreement": {"margin": 0.05, "all methods": {"on_each_member's_sign": {"agree": 2, "disagree": 0}, "on_each_pair's_order": {"agree": 1, "disagree": 0}}, "PBE0-D3(BJ) against ωB97M-V": {"on_each_member's_sign": {"agree": 2, "disagree": 0}, "on_each_pair's_order": {"agree": 1, "disagree": 0}, "mean_difference": -0.315, "mean_absolute_difference_as_percent_of_the_mean_size": 17.7, "mean_absolute_difference_in_changes_between_members_as_percent_of_their_mean_size": 39.5}, "r²SCAN-D4 against ωB97M-V": {"on_each_member's_sign": {"agree": 2, "disagree": 0}, "on_each_pair's_order": {"agree": 1, "disagree": 0}, "mean_difference": -0.905, "mean_absolute_difference_as_percent_of_the_mean_size": 50.8, "mean_absolute_difference_in_changes_between_members_as_percent_of_their_mean_size": 7.9}, "LC-ωPBE-D3(BJ) against ωB97M-V": {"on_each_member's_sign": {"agree": 2, "disagree": 0}, "on_each_pair's_order": {"agree": 1, "disagree": 0}, "mean_difference": -0.245, "mean_absolute_difference_as_percent_of_the_mean_size": 13.8, "mean_absolute_difference_in_changes_between_members_as_percent_of_their_mean_size": 13.2}}}]}